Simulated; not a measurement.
{"formula": "C5H4AgN2O6Re", "space_group": "P2_1/c", "property": "relaxed structure and formation energy", "method": {"name": "r²SCAN+rVV10", "program": "dft", "known_error": "On molecular and organic crystals with hydrogen in our tests, none with a Hubbard U, it put 14 formation energies 0.1 eV per atom below their measured enthalpies, and made volumes 5% too small, on average. Its competing phases and elements may have used any of our builds. Put on one zero, their energies agreed within 0.13 meV per atom in nine of ten, but about one magnetic run in fifty ended in another state."}, "notes": ["The values with spin–orbit coupling rest on a further run, with no atom moved. All the others leave it out.", "The hull is built from a list of measured and predicted phases of these elements, in the same method. Most of those were relaxed by a learned potential and then loosely by DFT, which in a few left the potential's cell as it was.", "In our tests the cohesive energies of 22 transition metals missed by 0.4 eV per atom on average, and a compound carries its elements' errors in proportion.", "The formation energy leaves out zero-point energy, which matters with so much hydrogen.", "An organic compound can lie far above the hull and still keep, since its bonds change only over high barriers.", "The groups are judged by their atoms' distances, and leave out bonds to metals.", "A label such as C1 counts that element's sites, in the structure's order.", "Our list of phases has no other structure of this formula, so none was compared.", "r²SCAN+rVV10 puts Cu's and Ag's filled d levels too high, so such a compound's gap is typically 0.6 to 1.1 eV too narrow, and can close."], "structure": {"cell": {"a": 5.795, "b": 11.776, "c": 14.517, "beta": 110.69}, "sites": [["Ag", "4e", 0.1725, 0.2432, 0.2018], ["Re", "4e", 0.3307, 0.5468, 0.8027], ["C", "4e", 0.0247, 0.7037, 0.028], ["C", "4e", 0.0287, 0.7019, 0.1245], ["C", "4e", 0.3225, 0.1908, 0.9218], ["C", "4e", 0.3264, 0.1896, 0.0179], ["C", "4e", 0.4743, 0.6314, 0.4012], ["O", "4e", 0.0654, 0.0199, 0.2233], ["O", "4e", 0.2455, 0.6489, 0.8702], ["O", "4e", 0.3023, 0.5864, 0.4295], ["O", "4e", 0.4753, 0.6273, 0.3175], ["O", "4e", 0.483, 0.5508, 0.1172], ["O", "4e", 0.4875, 0.6144, 0.7369], ["N", "4e", 0.1441, 0.2448, 0.8505], ["N", "4e", 0.152, 0.242, 0.0429], ["H", "4e", 0.1658, 0.6609, 0.0082], ["H", "4e", 0.1732, 0.6575, 0.1817], ["H", "4e", 0.1675, 0.5553, 0.3702], ["H", "4e", 0.4619, 0.1479, 0.901]], "relaxed_in": "r²SCAN+rVV10", "before_relaxation": {"source": "a measured one from the Crystallography Open Database", "space_group": "P2_1/c", "cell": {"a": 5.789, "b": 12.243, "c": 14.625, "beta": 111.01}, "sites": [["Ag", "4e", 0.1749, 0.2439, 0.2033], ["Re", "4e", 0.3312, 0.5461, 0.8014], ["C", "4e", 0.0152, 0.7005, 0.0259], ["C", "4e", 0.0187, 0.6982, 0.1218], ["C", "4e", 0.3251, 0.193, 0.9239], ["C", "4e", 0.3296, 0.1922, 0.0191], ["C", "4e", 0.4718, 0.6348, 0.3999], ["O", "4e", 0.0734, 0.0196, 0.2217], ["O", "4e", 0.2416, 0.6431, 0.8682], ["O", "4e", 0.3048, 0.5884, 0.4294], ["O", "4e", 0.4697, 0.6326, 0.317], ["O", "4e", 0.4819, 0.5456, 0.1188], ["O", "4e", 0.4874, 0.611, 0.7372], ["N", "4e", 0.1509, 0.2489, 0.8533], ["N", "4e", 0.1586, 0.2447, 0.045], ["H", "4e", 0.141, 0.662, 0.01], ["H", "4e", 0.146, 0.658, 0.171], ["H", "4e", 0.167, 0.574, 0.383], ["H", "4e", 0.448, 0.153, 0.908]]}}, "values": {"formation_energy_eV_per_atom": -0.642, "energy_above_hull_meV_per_atom": 213, "cohesive_energy_eV_per_atom": 5.15, "band_gap_eV": 1.59, "gap_is_direct": true, "least_direct_gap_eV": 1.59, "density_g_per_cm3": 3.46, "volume_Å3_per_atom": 12.19, "magnetic_order": "none", "formation_energy_with_spin_orbit_eV_per_atom": -0.638, "band_gap_with_spin_orbit_eV": 1.57, "least_direct_gap_with_spin_orbit_eV": 1.57, "covalent_groups_of_non_metals_per_formula_unit": {"C5H4N2O2": 1}, "dimensions_of_bonding": 2, "is_polar": false, "nearest_neighbours_Å": {"O–H": 1.01, "C–H": 1.08, "C–O": 1.22, "C–N": 1.33, "Re–O": 1.72, "Ag–N": 2.23}, "neighbours": {"Ag": "2 N at 2.23 and 2.27 Å (172° apart) and 4 O at 2.50 to 2.75 Å", "Re": "4 O (1 at 1.72, 2 at 1.73 and 1 at 1.75 Å) [ReO₄ tetrahedron]", "C1, C2 and C3": "1 H at 1.08 Å, 1 N at 1.33 to 1.34 Å and 1 C at 1.39 Å (N–C–C 121°)", "C4": "1 N at 1.34 Å and 2 C at 1.39 and 1.49 Å", "C5": "2 O at 1.22 and 1.32 Å (124° apart) and 1 C at 1.49 Å", "O1": "1 H at 1.60 Å (bonded to another atom), 1 Re at 1.75 Å and 1 Ag at 2.75 Å (Re–O–Ag 109°)", "O2 and O6": "1 Re at 1.73 Å and 1 Ag at 2.50 to 2.61 Å (Re–O–Ag 122 to 128°)", "O3": "1 H at 1.01 Å and 1 C at 1.32 Å", "O4": "1 C at 1.22 Å and 1 Ag at 2.55 Å (C–O–Ag 112°)", "O5": "1 Re at 1.72 Å", "N1 and N2": "2 C at 1.33 to 1.34 Å (117 to 118° apart) and 1 Ag at 2.23 to 2.27 Å", "H1, H2 and H4": "1 C at 1.08 Å", "H3": "1 O at 1.01 Å, facing 1 O at 1.60 Å (O–H···O 173°)"}, "shortest_distances_of_other_pairs_Å": {"Ag–Re": 3.7}, "lowest_mixture_of_other_formulas": [{"formula": "C3H3O3N3", "space_group": "C2/c", "share_of_atoms": 0.316, "formation_energy_eV_per_atom": -0.711, "structure_is_from": "the Materials Project"}, {"formula": "NH4HCO3", "space_group": "Pccn", "share_of_atoms": 0.263, "formation_energy_eV_per_atom": -0.965, "structure_is_from": "the Materials Project"}, {"formula": "ReO2", "space_group": "Pbcn", "share_of_atoms": 0.158, "formation_energy_eV_per_atom": -1.69, "structure_is_from": "the Materials Project"}, {"formula": "C", "share_of_atoms": 0.132}, {"formula": "CO2", "space_group": "Pa-3", "share_of_atoms": 0.079, "formation_energy_eV_per_atom": -1.384, "structure_is_from": "the Materials Project"}, {"formula": "Ag", "share_of_atoms": 0.053}], "energy_above_that_mixture_meV_per_atom": 213}, "measured": ["Measured at 223 K: a = 5.789 Å, b = 12.243 Å, c = 14.625 Å and β = 111.01° (Lin et al., Inorganic Chemistry, 2009; COD 4303739). The relaxed volume is 4.2% smaller. In the measured cell, the relaxed fractional coordinates put every atom but H within 0.08 Å of its measured place, and every H within 0.30 Å. A measured place of H is often rough, above all where it was found with X-rays, which hardly see H and put it too near the atom that it is bonded to.", "Measured: volume 12.73 Å³/atom (223 K, diffraction)."], "notes_on_the_results": {"notes": ["DFT reaches this structure both by itself and after a learned potential has taken the relaxation's first steps. No distortion of lower symmetry was looked for, except any that an order of spins or orbitals brings, so the crystal may be unstable against one.", "Through its 4 O and 2 N, Ag shares corners with 3 Re. Through its 4 O, Re shares corners with 3 Ag. That count leaves out C.", "The strongest bonds, judged by their lengths, form layers, and the shortest contact between those is O–H at 1.60 Å. Between atoms other than H it is O–O at 2.60 Å.", "The formation energy is relative to fcc Ag, hcp Re, graphite, O₂ molecules, N₂ molecules and H₂ molecules.", "The relaxed crystal is itself among the listed phases, and the Materials Project or the COD lists a sample in its space group.", "No moments survive from a start with parallel spins.", "The band gap is direct, at the zone-boundary point k = (0.5, 0, 0). Here k is in the reciprocal axes of the conventional cell."]}, "run_times": {"relaxation_and_ground_state": ["The learned potential PET-MAD, first guess at the structure, which DFT may not use (76 atoms): 21 s on 4 vCPUs (Intel Xeon).", "r²SCAN+rVV10 single point, 3 runs (76 atoms): from 10 s (8 k-points) to 25 s (12 k-points, spin-polarised) on 16 vCPUs (AMD EPYC), summing to 50 s.", "r²SCAN+rVV10 relaxation, 4 runs (76 atoms): from 28 s (8 k-points, 10 steps) to 90 s (12 k-points, 18 steps) on 16 vCPUs, summing to 4.0 min.", "r²SCAN+rVV10 single point with band energies, 3 runs (76 atoms, 12 k-points): from 25 s (bands at 33 k-points) to 41 s (bands at 62 k-points) on 16 vCPUs (AMD EPYC), summing to 92 s.", "r²SCAN+rVV10+SOC single point with band energies (76 atoms, 8 k-points, bands at 12 k-points): 58 s on 16 vCPUs (AMD EPYC).", "Together these used 2.0 vCPU-hours."]}}